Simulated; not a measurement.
{"formula": "Ag2CuCoF6", "space_group": "P2_1/c", "property": "electric field gradients and quadrupole couplings", "method": {"name": "r²SCAN+U (U = 2.3 eV on Co)", "program": "dft", "known_error": "In our tests on 74 crystals, none a known magnet or with a U, 83 quadrupole couplings lay typically 10% from the measured ones, but small ones can be far off, and in four salts with nearly degenerate d orbitals Fe's Mössbauer splittings were mostly 1.6 to 3 times too large."}, "notes": ["The gradients are for atoms at rest. Vzz is the tensor's principal value of largest size. A coupling is the size of eQVzz/h, for the isotope's tabulated quadrupole moment Q (Stone, IAEA, INDC(NDS)-0833, 2021). A site's number counts its element's sites in the structure's order.", "The gradients are those of the magnetic state, whose order, uneven filling of the orbitals or slight distortion can give a site a gradient or an asymmetry that the structure's symmetry forbids. Where it makes a site's atoms differ, the largest is given. An NQR line leaves out the hyperfine field of that order, which would split it.", "The remaining notes are on the crystal's structure and ground state.", "r²SCAN+U can choose the wrong magnetic order, or give one to a crystal that really has none."], "caution": "The crystal's structure or ground state is in some doubt; see the notes after the results.", "values": {"sites": {"Ag": {"Vzz_1e21_V_per_m2": -2.99, "asymmetry": 0.75}, "Cu": {"Vzz_1e21_V_per_m2": 25.7, "asymmetry": 0.31, "Vzz_axis": "towards a neighbouring F", "isotope": "63Cu", "quadrupole_coupling_size_MHz": 137, "highest_NQR_line_MHz": 69.3}, "Co": {"Vzz_1e21_V_per_m2": 9.43, "asymmetry": 0.29, "isotope": "59Co", "quadrupole_coupling_size_MHz": 95.7, "highest_NQR_line_MHz": 20.3}, "F1": {"Vzz_1e21_V_per_m2": 10.2, "asymmetry": 0.23}, "F2": {"Vzz_1e21_V_per_m2": 5.97, "asymmetry": 0.43}, "F3": {"Vzz_1e21_V_per_m2": 7.09, "asymmetry": 0.26}}}, "structure": {"cell": {"a": 5.668, "b": 5.71, "c": 9.491, "beta": 126.08}, "sites": [["Ag", "4e", 0.2599, 0.036, 0.7512], ["Cu", "2a", 0, 0, 0], ["Co", "2d", 0.5, 0, 0.5], ["F", "4e", 0.1586, 0.0169, 0.2391], ["F", "4e", 0.2661, 0.7063, 0.0463], ["F", "4e", 0.3253, 0.2158, 0.0374]], "relaxed_in": "r²SCAN+U (U = 2.3 eV on Co)", "starting_structure": "a calculated one from the Alexandria database"}, "ground_state": {"method": "r²SCAN+U", "program": "dft", "energy_above_hull_meV_per_atom": 15, "magnetic_order": "ferrimagnetic"}, "notes_on_the_results": {"notes": ["By Löwdin's projections, Cu's d orbitals hold 9.20 electrons, and dxy + dx²−y² − (dxz + dyz)/2 − dz² is +0.74, with z along the axis of Vzz. These counts move charge from anions to cations, so they compare only between sites with like neighbours, and to about 0.03 electron. A positive imbalance makes Vzz more positive, but uneven p orbitals, which aren't counted, often outweigh it.", "The remaining notes are on the crystal's structure and ground state.", "The electrons with a U may settle in several states, and this is the lowest that a search found in this cell.", "The crystal has moments on Cu, which has no U, and in our tests on such compounds the gap in r²SCAN+U was typically a third of HSE06's."]}, "run_times": {"this_property": ["r²SCAN+U single point with electric field gradients (20 atoms, 150 k-points, spin-polarised): 2.3 min on 16 vCPUs (Intel Xeon).", "r²SCAN+U single point (20 atoms, 150 k-points, spin-polarised): 1.8 min on 16 vCPUs (Intel Xeon).", "Together these used 64 vCPU-minutes."]}}